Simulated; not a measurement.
{"formula": "Tl2CuCl3F", "space_group": "Immm", "property": "orbital make-up of the electronic states", "method": {"name": "r²SCAN+U (U = 3 eV on Cu), with Löwdin's projections of the states", "program": "our DFT code", "known_error": "In our tests on eleven compounds of Cr to Ni, VASP's U, which acts on other orbitals than our DFT code's, gave the d states 1 to 9 points more of the valence edge, in one made the lowest empty state another band's, and moved the d states' centre up by up to 0.4 eV and the anion's p down by up to 0.6 in the five where those were compared, while another choice of orbitals often changes a share by 10 to 60% of itself."}, "notes": ["Our DFT code projects the states on free atoms' orbitals, made orthogonal by Löwdin's method, and our own script averages over energy, so counts and shares are approximate.", "A shell's centre is the mean energy of the middle 80% of its filled states, over all its element's atoms, and its marks are the means around their 10% and 90% points. Its count includes its share of the bonds, so a formally empty shell has one too.", "What a shell has below the lowest energy that is counted, as in the 2s bands of N, O and F, is left out, so its count can be short.", "Energies are from the valence-band top, and states are counted down to −12 eV, or −17 for Tl 6s. A shell may have gaps between its marks, so its centre is a mean and needn't be a level. Weight in a distant band can pull a mark far out, and the centre too.", "The U lowers the filled states of the shell that it acts on and raises the empty ones, so these figures depend on its size.", "The shares of the highest filled and the lowest empty state are means over any states that are degenerate with them. Those within 0.3 eV can differ, since a flatter band nearby can outweigh that state.", "The rest of the states lies in shells that aren't named, such as most elements' outer s, or in no orbital, as between the atoms. Most metals' empty p shells aren't projected on, so their neighbours' counts and shares take in part of that weight.", "These states are calculated without spin–orbit coupling, which would split Tl 6p.", "The remaining notes are on the crystal's structure and ground state.", "In our tests on five chlorides and bromides, the gap in r²SCAN with a U was up to 1.5 eV too narrow. We have tested no fluoride, whose gap may be several eV too narrow.", "r²SCAN+U can choose the wrong magnetic order, or give one to a crystal that really has none.", "Where Cu is beyond divalent, the gap and the moments can be false: r²SCAN with a U gave both to LaCuO₃, whose films are paramagnetic metals (Wang et al., arXiv:2504.07369, 2025)."], "caution": "The crystal's structure or ground state is in some doubt; see the notes after the results.", "structure": {"cell": {"a": 3.887, "b": 5.379, "c": 16.135}, "sites": [["Tl", "4i", 0, 0, 0.3538], ["Cu", "2a", 0, 0, 0], ["Cl", "2d", 0.5, 0, 0.5], ["Cl", "4i", 0, 0, 0.1447], ["F", "2b", 0, 0.5, 0.5]], "relaxed_in": "r²SCAN+U (U = 3 eV on Cu)", "starting_structure": "a calculated one from the Alexandria database"}, "values": {"filled_shells": {"Tl 6s": {"electrons_per_atom": 1.9, "centre_eV": -3.23, "lower_mark_eV": -5.1, "upper_mark_eV": -0.6}, "Tl 6p": {"electrons_per_atom": 0.6, "centre_eV": -2.53, "lower_mark_eV": -4.6, "upper_mark_eV": -1.1}, "Cu 3d": {"electrons_per_atom": 9.2, "centre_eV": -3.92, "lower_mark_eV": -5.6, "upper_mark_eV": -2.0}, "Cl 3p": {"electrons_per_atom": 5.5, "centre_eV": -2.03, "lower_mark_eV": -4.3, "upper_mark_eV": -0.7}, "F 2p": {"electrons_per_atom": 5.7, "centre_eV": -3.62, "lower_mark_eV": -5.9, "upper_mark_eV": -1.9}}, "shares_within_0.3_eV_of_the_valence_band_top_percent": {"Cl 3p": 62, "Tl 6s": 26, "Cu 3d": 7, "Tl 6p": 2, "F 2p": 1, "the rest": 1}, "shares_within_0.3_eV_of_the_conduction_band_bottom_percent": {"Cu 3d": 67, "Cl 3p": 17, "F 2p": 10, "Tl 6p": 2, "Tl 6s": 1, "the rest": 3}, "shares_of_the_highest_filled_state_percent": {"Cl 3p": 61, "Tl 6s": 29, "Cu 3d": 7, "Tl 6p": 2, "F 2p": 1, "the rest": 1}, "shares_of_the_lowest_empty_state_percent": {"Cu 3d": 68, "Cl 3p": 16, "F 2p": 9, "Tl 6p": 2, "Tl 6s": 1, "the rest": 3}}, "ground_state": {"method": "r²SCAN+U", "program": "our DFT code", "energy_above_hull_meV_per_atom": 17, "magnetic_order": "antiferromagnetic"}, "notes_on_the_results": {"notes": ["The remaining notes are on the crystal's structure and ground state.", "The electrons with a U may settle in several states, and this is the lowest that a search found in this cell."]}, "run_times": {"this_property": ["Our DFT code, r²SCAN+U single point with density of states (14 atoms, 100 k-points, 900-point k-mesh for the density of states, spin-polarised): 73 s on 16 vCPUs (Intel Xeon)."]}}